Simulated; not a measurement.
{"formula": "K3Am(PO4)2", "space_group": "P2_1/m", "property": "orbital make-up of the electronic states", "method": {"name": "r²SCAN, with Löwdin's projections of the states", "program": "our DFT code", "known_error": "In our tests on 61 crystals, our DFT code and VASP agreed within 0.05 eV on a centre and 1 point on a share nine times in ten, but another choice of orbitals often changes a share by 10 to 60% of itself, and typically moves a centre by 0.1 eV, or by 0.3 for an early metal's d and 0.7 for a metal's p."}, "notes": ["Our DFT code projects the states on free atoms' orbitals, made orthogonal by Löwdin's method, and our own script averages over energy, so counts and shares are approximate.", "A shell's centre is the mean energy of the middle 80% of its filled states, over all its element's atoms, and its marks are the means around their 10% and 90% points. Its count includes its share of the bonds, so a formally empty shell has one too.", "What a shell has below the lowest energy that is counted, as in the 2s bands of N, O and F, is left out, so its count can be short.", "Energies are from the valence-band top, and states are counted down to −12 eV, or −17 for K 3p. A shell may have gaps between its marks, so its centre is a mean and needn't be a level. Weight in a distant band can pull a mark far out, and the centre too.", "In reality the 5f states of Am are much changed by spin–orbit coupling and by correlation, which are left out, so their figures are only a rough guide.", "The shares of the highest filled and the lowest empty state are means over any states that are degenerate with them. Those within 0.3 eV can differ, since a flatter band nearby can outweigh that state.", "The rest of the states lies in shells that aren't named, such as most elements' outer s, or in no orbital, as between the atoms. Most metals' empty p shells aren't projected on, so their neighbours' counts and shares take in part of that weight.", "The d shell of Am is wide enough to take in part of the neighbours' states, so its weight in the filled states can be too high.", "The remaining notes are on the crystal's structure and ground state.", "Rough estimates, from structures that learned potentials relaxed, put some other structures of this formula higher, and DFT didn't calculate them.", "Nearly all the compounds of Am from which the hull is built are copies of like elements' compounds, so a missing competing phase is likelier than usual.", "A partly filled 5f shell has several states in r²SCAN, and a calculation can end in one that is up to 0.1 eV per atom above the lowest, with another gap and another ranking of the magnetic orders. In our tests against measurement, r²SCAN bound trivalent americium too weakly, by about 0.8 eV for each Am atom, and tetravalent by 0.4. So it can make americium divalent where it really isn't.", "The ground state's moments on americium are the spins alone, without the orbital moments that spin–orbit coupling brings. In trivalent americium, the usual kind, the orbital moment cancels the spin, so americium may really have no moment.", "r²SCAN puts the filled 5f levels of americium too high and the empty ones too low, so the real gap may be much wider than r²SCAN's, as it was by 1.5 to 2 eV in our tests of three dioxides.", "With spin–orbit coupling a gap in r²SCAN is usually too narrow, so it needn't be nearer the real one than the gap without.", "r²SCAN can choose the wrong magnetic order, or give one to a crystal that really has none."], "structure": {"cell": {"a": 7.438, "b": 5.609, "c": 9.588, "beta": 91}, "sites": [["K", "2e", 0.0084, 0.25, 0.1906], ["K", "2e", 0.3009, 0.25, 0.9171], ["K", "2e", 0.8629, 0.25, 0.593], ["Am", "2e", 0.5092, 0.25, 0.291], ["P", "2e", 0.3049, 0.25, 0.5738], ["P", "2e", 0.7372, 0.25, 0.9128], ["O", "2e", 0.2157, 0.25, 0.427], ["O", "2e", 0.51, 0.25, 0.5556], ["O", "2e", 0.6807, 0.25, 0.0673], ["O", "2e", 0.9409, 0.25, 0.8987], ["O", "4f", 0.2471, 0.0252, 0.6554], ["O", "4f", 0.343, 0.5254, 0.1594]], "relaxed_in": "r²SCAN", "starting_structure": "a guess, made by putting other elements into another crystal's structure, with its cell estimated from like compounds, by learned potentials and a fit to DFT's volumes"}, "values": {"filled_shells": {"K 3p": {"electrons_per_atom": 6.0, "centre_eV": -13.11, "lower_mark_eV": -13.4, "upper_mark_eV": -12.9}, "Am 6d": {"electrons_per_atom": 1.1, "centre_eV": -4.97, "lower_mark_eV": -7.6, "upper_mark_eV": -2.5}, "Am 5f": {"electrons_per_atom": 6.2, "centre_eV": -0.69, "lower_mark_eV": -2.4, "upper_mark_eV": -0.1}, "P 3p": {"electrons_per_atom": 1.1, "centre_eV": -6.41, "lower_mark_eV": -6.9, "upper_mark_eV": -4.8}, "O 2p": {"electrons_per_atom": 5.0, "centre_eV": -4.07, "lower_mark_eV": -7.1, "upper_mark_eV": -2.1}}, "shares_within_0.3_eV_of_the_valence_band_top_percent": {"Am 5f": 86, "O 2p": 11, "Am 6d": 1, "the rest": 2}, "shares_within_0.3_eV_of_the_conduction_band_bottom_percent": {"Am 5f": 91, "O 2p": 7, "the rest": 2}, "shares_of_the_highest_filled_state_percent": {"Am 5f": 84, "O 2p": 13, "Am 6d": 1, "the rest": 2}, "shares_of_the_lowest_empty_state_percent": {"Am 5f": 93, "O 2p": 4, "the rest": 2}, "other_spins_edge_below_the_valence_band_top_eV": 1.71, "other_spins_edge_above_the_conduction_band_bottom_eV": 2.49, "top_and_bottom_have_opposite_spins": false}, "ground_state": {"method": "r²SCAN", "program": "our DFT code", "energy_above_hull_meV_per_atom": 0, "magnetic_order": "ferromagnetic"}, "notes_on_the_results": {"notes": ["The highest energy at which K 3p holds most of the states is −12.86 eV, and the next band begins 3.60 eV above that."]}, "run_times": {"this_property": ["Our DFT code, r²SCAN single point with density of states (28 atoms, 60 k-points, 480-point k-mesh for the density of states, spin-polarised): 4.1 min on 16 vCPUs (Intel Xeon)."]}}